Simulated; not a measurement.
{"formula": "BaSrH2F6", "space_group": "C2/c", "property": "electric field gradients and quadrupole couplings", "method": {"name": "r²SCAN", "program": "dft", "known_error": "In our tests on 74 crystals, 83 quadrupole couplings of various elements lay typically 10% from the measured ones, and within 25% four times in five, though small ones can be far off."}, "notes": ["The gradients are for atoms at rest. Vzz is the tensor's principal value of largest size. A coupling is the size of eQVzz/h, for the isotope's tabulated quadrupole moment Q (Stone, IAEA, INDC(NDS)-0833, 2021). A site's number counts its element's sites in the structure's order.", "Our tests had no ²H.", "The remaining notes are on the crystal's structure and ground state.", "The gap of a halide in r²SCAN is typically 25 to 35% too narrow, by our tests."], "values": {"sites": {"Ba": {"Vzz_1e21_V_per_m2": -6.08, "asymmetry": 0.61, "Vzz_axis": "at 54° to its shortest bond (to F)", "isotope": "137Ba", "quadrupole_coupling_size_MHz": 34.7, "highest_NQR_line_MHz": 18.4}, "Sr": {"Vzz_1e21_V_per_m2": -4.05, "asymmetry": 0.46, "isotope": "87Sr", "quadrupole_coupling_size_MHz": 29.9, "highest_NQR_line_MHz": 4.89}, "H": {"Vzz_1e21_V_per_m2": 1.2, "asymmetry": 0.06, "isotope": "2H", "quadrupole_coupling_size_MHz": 0.083, "highest_NQR_line_MHz": 0.063}, "F1": {"Vzz_1e21_V_per_m2": 12.6, "asymmetry": 0.09}, "F2": {"Vzz_1e21_V_per_m2": -0.95, "asymmetry": 0.64}, "F3": {"Vzz_1e21_V_per_m2": 7.69, "asymmetry": 0.1}}}, "structure": {"cell": {"a": 8.638, "b": 9.296, "c": 7.62, "beta": 122.52}, "sites": [["Ba", "4e", 0, 0.1014, 0.25], ["Sr", "4e", 0, 0.6581, 0.25], ["H", "8f", 0.2146, 0.3554, 0.2574], ["F", "8f", 0.1234, 0.4344, 0.1548], ["F", "8f", 0.1422, 0.1208, 0.9921], ["F", "8f", 0.189, 0.2406, 0.6246]], "relaxed_in": "r²SCAN", "starting_structure": "a calculated one from the Alexandria database"}, "ground_state": {"method": "r²SCAN", "program": "dft", "energy_above_hull_meV_per_atom": 35, "magnetic_order": "none"}, "run_times": {"this_property": ["r²SCAN single point with electric field gradients (20 atoms, 160 k-points): 5 s on 16 vCPUs (AMD EPYC)."]}}